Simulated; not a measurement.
{"formula": "MgMoO4", "space_group": "C2/m", "property": "refractive index and optical absorption", "method": {"name": "r²SCAN by independent particles, moved to HSE06's gap, without excitons, local fields, phonons or spin–orbit coupling", "program": "dft", "known_error": "In our tests on 54 crystals with direct gaps over 1.2 eV, it missed the refractive index measured below the gap by 3% on average, while Abbe numbers were about a quarter too high, and absorption near the edge was often only half the measured."}, "notes": ["The onsets share the error of HSE06's gap. In our tests on 35 oxides of early transition metals to which it gave over 4 eV, HSE06's gap was always wider than the measured one, mostly an edge of absorption, by 1.0 eV on average.", "The remaining notes are on the crystal's structure and ground state.", "In a wide-gap oxide of Ti, V, Nb, Ta, Mo or W, the gap in r²SCAN is typically 0 to 15% below the measured edge of absorption, by our tests."], "structure": {"cell": {"a": 10.289, "b": 9.277, "c": 7.041, "beta": 107.12}, "sites": [["Mg", "4g", 0, 0.1792, 0], ["Mg", "4i", 0.2009, 0, 0.3578], ["Mo", "4h", 0, 0.2497, 0.5], ["Mo", "4i", 0.2698, 0, 0.905], ["O", "4i", 0.1407, 0, 0.0392], ["O", "4i", 0.1996, 0, 0.6453], ["O", "8j", 0.0417, 0.1527, 0.3037], ["O", "8j", 0.1343, 0.3441, 0.0282], ["O", "8j", 0.1419, 0.3555, 0.6084]], "relaxed_in": "r²SCAN", "starting_structure": "a measured one from the Crystallography Open Database"}, "values": {"refractive_index_at_long_wavelengths": 1.94, "electronic_permittivity": 3.75, "refractive_index_at_589_nm": 1.98, "refractive_index_at_589_nm_by_polarisation": {"at 36° from c": 1.96, "along b": 1.98, "at 53° from a": 2.0}, "birefringence_at_long_wavelengths": 0.033, "birefringence_at_589_nm": 0.037, "abbe_number": 30, "onset_of_direct_absorption_at_1_per_μm_eV": 5.36, "onset_above_band_gap_eV": 0.16, "onset_of_direct_absorption_at_10_per_μm_eV": 5.5, "direct_absorption_at_589_nm_per_μm": 0, "efficiency_of_an_ideal_solar_cell_0.5_μm_thick_by_direct_absorption_percent": 0.0}, "measured": ["The measured optical gap is 4.97 eV, the energy at which the edge's Urbach tails converge, from 100 to 500 K, by optical absorption, on a single crystal, taken here to be of the form with space group C2/m (Fedyunin et al., Physics of the Solid State, 2020).", "A measured optical gap includes the effect of vibrations, which usually narrow it, by as much as 1 eV in the widest gaps. The exciton's binding lowers it too, and only some calculations include that. It can lie above a calculated one where the gap is indirect or forbidden, or where it is read from a Tauc plot, which depends on the kind of transition that is assumed.", "Measured: refractive index 1.83 (powder, at 589 nm, middle principal value, grain immersion in white light).", "Measured: refractive index 1.82 (powder, at 589 nm, least principal value, grain immersion in white light).", "Measured: refractive index 1.84 (powder, at 589 nm, greatest principal value, grain immersion in white light)."], "ground_state": {"method": "r²SCAN", "program": "dft", "energy_above_hull_meV_per_atom": 0, "magnetic_order": "none"}, "notes_on_the_results": {"notes": ["Every transition is moved up by 1.09 eV, which makes the least direct gap 5.23 eV, as in HSE06. The band gap in HSE06 is 5.20 eV, and without phonons nothing is absorbed between the two.", "The transition across r²SCAN's least direct gap, at Γ, is forbidden or nearly so: its Kane energy 2|p|²/m is under 0.01 eV. The first transition at that point whose mean Kane energy is 1 eV or more lies 0.87 eV higher.", "Some polarisation reaches 1 per μm at 5.33 eV, and at 5.50 eV all of them do, a spread of 0.18 eV.", "Up to 12 eV, the mean ε₂, smoothed, has peaks of 6.1 at 6.2 eV and 5.6 at 9.2 eV."]}, "run_times": {"this_property": ["HSE06 single point with band energies (24 atoms, 18 k-points, bands at 5 k-points): 73 s on 16 vCPUs (AMD EPYC).", "r²SCAN single point with independent-particle optics, 2 runs (24 atoms, 48 k-points): 23 s (1 k-point for the optics, 61 empty bands) and 5.0 min (90 empty bands) on 4 vCPUs (AMD EPYC).", "Together these used 41 vCPU-minutes."]}}